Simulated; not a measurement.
{"title": "First ligand exchange, on hydroxylated wurtzite ZnO(0001), with 5.6 bridging OH per nm²: Ti(OiPr)₄ binds at O–H and loses OiPr as iPrOH", "sort": "first ligand exchange", "process": "Steps of this sort occur in a precursor's half-cycle of atomic layer deposition. These molecules and this surface are one of many combinations that were calculated for comparison, and need not be a working process.", "equation": "O–H* + Ti(OiPr)₄ → O–Ti(OiPr)₃* + iPrOH", "notation": "A star marks what is bound to the surface. OiPr is isopropoxo.", "surface": "hydroxylated wurtzite ZnO(0001), with 5.6 bridging OH per nm²", "molecules": ["Ti(OiPr)₄, tetraisopropoxotitanium (TTIP)", "iPrOH, isopropanol"], "series": [{"series": "on several surfaces: Ti(OiPr)₄ binds at X–H and loses OiPr as iPrOH", "what_changes": "the surface", "here": "hydroxylated wurtzite ZnO(0001), with 5.6 bridging OH per nm²"}, {"series": "on hydroxylated wurtzite ZnO(0001), with 5.6 bridging OH per nm²: TiL₄ binds at O–H and loses L as HL", "what_changes": "the ligand L", "here": "OiPr"}], "method": {"slab": "The slab was cut from the bulk crystal, with 4 bilayers, of which the lowest 2 are held. It has one OH for every two top Zn, at places that were sought with the learned potential PET-MAD and ranked in r²SCAN+rVV10. Its back has H on half of the O, which fills its bands. The cell has r²SCAN+rVV10's own lattice constants. The slab is undoped, so the field of the crystal's spontaneous polarisation isn't screened by carriers. For this record DFT relaxed all but the 54 held atoms of the slab's 114 (Zn₄₈H₁₂O₅₄), in a periodic cell of 11.17 by 11.17 Å at 120° (1.08 nm²) that is 30 Å high.", "dft": "Plane-wave PAW DFT in our DFT code, with a cutoff of 540 eV (around which the plane waves fade out), the Γ point alone, Gaussian smearing of 0.01 eV and a dipole correction. Each gas is one molecule in a box, at the same cutoff. Structures were converged on r²SCAN+rVV10's own forces, to 0.03 eV/Å unless a doubt says otherwise, by our optimiser, in which a learned potential only chooses the next point. Each energy is then a single point with a search for lower electronic states, magnetic ones included. The values in HSE06-D3(BJ), rev-vdW-DF2, RPBE and ωB97M-V are such single points on r²SCAN+rVV10's structures, and not those methods' own minima or saddles. RPBE has no dispersion term, so can put a state that dispersion binds, as it does a large adsorbed molecule, far too high.", "search": "Paths were searched with the potential PET-MAD (PET-MAD-S 1.6, learned from r²SCAN without spin), with D3(BJ) added. From 16 choices of reacting atoms it relaxed 262 poses with the bonds half made, tried to climb from 33 of them to saddles, and drove the bonds from 20 other starts, and found 41 paths, repeats included. The choices were of these sorts: at an OH bonded to three Zn, with that group's own hydrogen; at an OH bonded to three Zn, with the proton of a neighbour, an OH bonded to three Zn; at an O atom bonded to four Zn, with the proton of a neighbour, an OH bonded to three Zn; at an OH bonded to three Zn, with that group's own hydrogen, from a start that also touches an O atom bonded to four Zn; at an OH bonded to three Zn, with that group's own hydrogen, from a start that also touches an OH bonded to three Zn. A second learned potential made 192 further searches for saddles and relaxed 200 poses of the adsorbed gas. 11 of the lowest paths were then tried in DFT. The record gives one that runs downhill from the gas if there is one, and otherwise the lowest, preferring those without side reactions. Each saddle has a negative curvature in DFT, and was followed down on both sides. A lower path, or another reaction altogether, may exist. Any barrier between the gas and the path's start wasn't searched for in DFT.", "zero_point_terms": "They are harmonic, from the vibrations of 15 atoms at and around the reacting bonds, with all the others held. Each is for r²SCAN+rVV10's own states, and needn't suit a method whose value is between others. None is given for a value whose free molecule isn't wholly among those atoms.", "warnings": "The optimiser's points go through the program's interface for dynamics, which can warn of a trajectory's energy whenever the search jumps to an unrelated structure. A real change of electronic state at a given structure shows against its single point, and is then listed as a doubt."}, "known_errors": ["This sort of step missed our check against measurements. Against 4 measured apparent activation energies, of silanes with silica's OH and of water with Al–CH₃, with zero-point terms added, r²SCAN+rVV10 was off by 0.27 eV on average (31% of their mean size), and too low in 2. On the same structures the error was 0.26 eV (30%) in HSE06-D3(BJ), 0.28 eV (33%) in rev-vdW-DF2, 0.48 eV (56%) in RPBE. Of 5 differences over 0.3 eV between those cases, r²SCAN+rVV10 had the right sign in 3, and was off by 0.45 eV (55%) on average. One reference was measured in supercritical CO₂, and one is our slope through two measured rates. No barrier of a metal precursor, or on a nitride, was checked. As a rough test of energies, one molecule's ligand exchanges in r²SCAN+rVV10 released this share of a whole cycle's measured heat, which includes the film's condensation: 72% for Al₂O₃.", "In 97 random steps of this kind, searched with one potential, a second search with twice the tries found a path more than 0.1 eV lower, or one with no barrier, in 16, where barriers averaged 0.9 eV. Three slower ones hadn't ended, and neither search can find a mechanism that wasn't among its routes.", "On our structures, mostly of non-metals, VASP's single points repeated 133 of r²SCAN+rVV10's barriers to 0.008 eV on average (1% of their mean size), and 159 reaction energies to 0.012 eV (1%). A finer k-mesh moved such values by under 0.01 eV on average (under 1%), and by 0.17 eV at most.", "Energies are electronic ones, extrapolated to no smearing, with no zero-point, thermal or entropy terms and no spin–orbit coupling. They hold for this slab and coverage, and the slab's size wasn't varied for this case."], "doubts": ["Some of these results are doubtful; see the notes after them."], "reacting_bonds": {"site_and_mechanism": "at an OH bonded to three Zn, with that group's own hydrogen, from a start that also touches an O atom bonded to four Zn (as the search began, since a pair that it drew together doesn't meet on the path)", "bonds_to_form": ["H111–O119", "Ti115–O105"], "bonds_to_break": ["O105–H111"], "pairs_that_the_search_drew_together": ["Ti115–O82"], "bonds_free_to_break_or_stay": ["Ti115–O119"]}, "outcome": "One saddle was found on the path. The path's largest rise is from the adsorbed complex to the products apart.", "values": [{"quantity": "barrier", "definition": "The energy of the saddle less that of the adsorbed complex. The path itself starts 0.11 eV above the latter, and no barrier between those two was calculated.", "eV": {"r²SCAN+rVV10": 0.59, "HSE06-D3(BJ)": 0.65, "rev-vdW-DF2": 0.62, "RPBE": 0.53, "ωB97M-V": 0.63}, "agreement": "The slab's 4 methods with dispersion span 0.06 eV, or 10% of r²SCAN+rVV10's value.", "zero_point_term_to_add_eV": {"r²SCAN+rVV10": -0.09}}, {"quantity": "saddle's energy from the gas", "definition": "The energy of the saddle less that of the reactants apart. It's negative where the saddle lies below the gas's level.", "eV": {"r²SCAN+rVV10": -2.14, "HSE06-D3(BJ)": -2.09, "rev-vdW-DF2": -1.54, "RPBE": 1.35, "ωB97M-V": -2.04}, "agreement": "The slab's 4 methods with dispersion agree on the sign, and span 0.60 eV, or 28% of r²SCAN+rVV10's value. RPBE, without dispersion, has the opposite sign to r²SCAN+rVV10."}, {"quantity": "reverse barrier", "definition": "The energy of the saddle less that of the path's end.", "eV": {"r²SCAN+rVV10": 0.2, "HSE06-D3(BJ)": 0.26, "rev-vdW-DF2": 0.2, "RPBE": 0.32, "ωB97M-V": 0.32}, "agreement": "The slab's 4 methods with dispersion span 0.12 eV, or 60% of r²SCAN+rVV10's value.", "zero_point_term_to_add_eV": {"r²SCAN+rVV10": -0.13}}, {"quantity": "largest rise"}, {"quantity": "adsorption energy", "definition": "The energy of the adsorbed complex less that of the reactants apart. It's negative where the gas binds, before it reacts. Only places near the reacting sites were searched.", "eV": {"r²SCAN+rVV10": -2.74, "HSE06-D3(BJ)": -2.74, "rev-vdW-DF2": -2.15, "RPBE": 0.82, "ωB97M-V": -2.67}, "agreement": "The slab's 4 methods with dispersion agree on the sign, and span 0.59 eV, or 22% of r²SCAN+rVV10's value. RPBE, without dispersion, has the opposite sign to r²SCAN+rVV10."}, {"quantity": "reaction energy", "definition": "The energy of the products apart less that of the reactants apart. It's negative where the step releases energy. The surface after was relaxed from this path's end, and may not be in its lowest form.", "eV": {"r²SCAN+rVV10": -1.51, "HSE06-D3(BJ)": -1.64, "rev-vdW-DF2": -1.14, "RPBE": 0.35, "ωB97M-V": -1.53}, "agreement": "The slab's 4 methods with dispersion agree on the sign, and span 0.50 eV, or 33% of r²SCAN+rVV10's value. RPBE, without dispersion, has the opposite sign to r²SCAN+rVV10."}, {"quantity": "reaction energy to the lowest product found", "definition": "The same equation's energy, to the lowest product of a separate search over sites and conformers, which a learned potential proposed and DFT relaxed. No path to that product was calculated. This case's series take this value. Its route or site, before it relaxed: at an OH bonded to three Zn, with the proton of a neighbour, an OH bonded to three Zn. In it O103 is bonded to Ti115 and Zn97; O106 is bonded to H112, Zn102 and Ti115; Ti115 is bonded to O103, O119, O141, O152 and O106.", "eV": {"r²SCAN+rVV10": -1.81, "HSE06-D3(BJ)": -2.02, "rev-vdW-DF2": -1.47, "RPBE": -0.23, "ωB97M-V": -1.85}, "agreement": "The slab's 4 methods with dispersion agree on the sign, and span 0.55 eV, or 30% of r²SCAN+rVV10's value. RPBE, without dispersion, has the same sign as r²SCAN+rVV10."}, {"quantity": "reaction energy before anything leaves", "definition": "The energy of the path's end less that of the reactants apart.", "eV": {"r²SCAN+rVV10": -2.35, "HSE06-D3(BJ)": -2.35, "rev-vdW-DF2": -1.74, "RPBE": 1.03, "ωB97M-V": -2.36}, "agreement": "The slab's 4 methods with dispersion agree on the sign, and span 0.62 eV, or 26% of r²SCAN+rVV10's value. RPBE, without dispersion, has the opposite sign to r²SCAN+rVV10."}, {"quantity": "desorption energy of what leaves", "definition": "The energy of the products apart less that of the path's end. It includes the surface's relaxation afterwards, and no barrier to it was searched for.", "eV": {"r²SCAN+rVV10": 0.84, "HSE06-D3(BJ)": 0.71, "rev-vdW-DF2": 0.6, "RPBE": -0.68, "ωB97M-V": 0.83}, "agreement": "The slab's 4 methods with dispersion agree on the sign, and span 0.24 eV, or 29% of r²SCAN+rVV10's value. RPBE, without dispersion, has the opposite sign to r²SCAN+rVV10."}], "rate_constants": {"about": "log₁₀ of rates in s⁻¹ over one saddle at one site, by harmonic transition-state theory. Each takes its method's energies, and r²SCAN+rVV10's quantum vibrations of the atoms that the zero-point terms cover, with those under 50 cm⁻¹ raised to that. The spread is that of the methods with dispersion. It isn't the whole error, since tunnelling, other paths, anharmonic motion and the other atoms' entropy are left out. None is given where a barrier is too low for the theory, or from a molecule that the method binds by under 3kT. They haven't been checked against measurements, and aren't rates of growth or etching.", "tables": [{"of": "From the adsorbed complex over the saddle. The molecule can desorb instead, so this doesn't rank gases by how readily they react. The products lie above this saddle, so the whole step can be far slower.", "rates": [{"celsius": 100, "log10_per_second": {"r²SCAN+rVV10": 6.1, "HSE06-D3(BJ)": 5.3, "rev-vdW-DF2": 5.8, "RPBE": null, "ωB97M-V": 5.5}, "spread_in_decades": 0.8}, {"celsius": 200, "log10_per_second": {"r²SCAN+rVV10": 7.6, "HSE06-D3(BJ)": 7.0, "rev-vdW-DF2": 7.4, "RPBE": null, "ωB97M-V": 7.2}, "spread_in_decades": 0.6}, {"celsius": 300, "log10_per_second": {"r²SCAN+rVV10": 8.6, "HSE06-D3(BJ)": 8.1, "rev-vdW-DF2": 8.4, "RPBE": null, "ωB97M-V": 8.3}, "spread_in_decades": 0.5}, {"celsius": 400, "log10_per_second": {"r²SCAN+rVV10": 9.3, "HSE06-D3(BJ)": 8.9, "rev-vdW-DF2": 9.2, "RPBE": null, "ωB97M-V": 9.0}, "spread_in_decades": 0.4}]}, {"of": "Backwards from the path's end over the saddle. The molecule can desorb instead, so this doesn't rank gases by how readily they react.", "rates": [{"celsius": 100, "log10_per_second": {"r²SCAN+rVV10": 11.7, "HSE06-D3(BJ)": 10.8, "rev-vdW-DF2": 11.7, "RPBE": null, "ωB97M-V": 10.0}, "spread_in_decades": 1.7}, {"celsius": 200, "log10_per_second": {"r²SCAN+rVV10": 11.9, "HSE06-D3(BJ)": 11.3, "rev-vdW-DF2": 11.9, "RPBE": null, "ωB97M-V": 10.6}, "spread_in_decades": 1.3}, {"celsius": 300, "log10_per_second": {"r²SCAN+rVV10": 12.1, "HSE06-D3(BJ)": 11.6, "rev-vdW-DF2": 12.1, "RPBE": null, "ωB97M-V": 11.0}, "spread_in_decades": 1.1}, {"celsius": 400, "log10_per_second": {"r²SCAN+rVV10": 12.2, "HSE06-D3(BJ)": 11.8, "rev-vdW-DF2": 12.2, "RPBE": null, "ωB97M-V": 11.3}, "spread_in_decades": 0.9}]}]}, "notes": ["The first path began above the adsorbed complex, and had its top at -1.91 eV from the reactants apart in r²SCAN+rVV10. So the potential also drove the step's bonds from that complex, and DFT tried the lowest of those paths. This record gives the second path. The first's last energy is -1.78 eV."], "states": {"about": "All of these are r²SCAN+rVV10's, unless a key names another method. An atom's number is its place in the cell, and a bonded neighbour is any atom within about 1.3 times the sum of the covalent radii, which at a saddle can be a mere contact. Energies count from the surface before the step, with any arriving gas far away. An imaginary wavenumber is from DFT's curvature along a direction that the optimiser's model gave, so its size is a lower limit. Stiff vibrations are the harmonic ones above 1300 cm⁻¹, of the atoms around the reacting bonds alone. A slab's gap and edges are those of the whole thin slab at its k-points, surface states and underside included, so they aren't the material's own. Where a molecule has no bound empty level, its LUMO is a state of its box. The dipole is the whole cell's, and is positive where its positive end is on top.", "in_order": [{"state": "the surface before the step", "is": "a minimum", "lengths_Å": {"O105–H111": 0.96}, "stiff_vibrations_per_cm": [3830], "bonded_neighbours_Å": {"O82": "Zn100 1.95, Zn70 2.01, Zn94 2.05, Zn91 2.05", "O105": "H111 0.96, Zn99 2.09, Zn91 2.20, Zn94 2.20", "H111": "O105 0.96"}, "bader_charges_e": {"O82": -1.27, "O105": -1.25, "H111": 0.54}, "gap_eV": {"r²SCAN+rVV10": 1.57, "HSE06-D3(BJ)": 2.86}, "band_edges_from_the_vacuum_eV": {"r²SCAN+rVV10": {"highest_filled": -4.23, "lowest_empty": -2.67}, "HSE06-D3(BJ)": {"highest_filled": -4.99, "lowest_empty": -2.13}}, "dipole_e_Å": 0.35}, {"state": "the arriving gas", "is": "a molecule of TiC₁₂H₂₈O₄", "lengths_Å": {"Ti115–O119": 1.8}, "stiff_vibrations_per_cm": [1303, 1345, 2964], "bonded_neighbours_Å": {"Ti115": "O119 1.80, O130 1.80, O141 1.81, O152 1.81", "O119": "C117 1.41, Ti115 1.80"}, "bader_charges_e": {"Ti115": 2.26, "O119": -1.18}, "homo_lumo_gap_eV": {"r²SCAN+rVV10": 4.69, "HSE06-D3(BJ)": 5.96}}, {"state": "the adsorbed complex", "is": "a minimum off the path, the lowest that was found with the gas whole and none of the step's bonds parted, which may lie at another site", "energy_eV": -2.74, "lengths_Å": {"Ti115–O119": 1.8, "Ti115–O105": 1.89, "O141–Zn91": 2.01}, "stiff_vibrations_per_cm": [1310, 1339, 2098, 2963], "bonded_neighbours_Å": {"Zn91": "O87 1.95, O82 2.00, O141 2.01, O79 2.01", "O105": "H111 1.06, Ti115 1.89, Zn99 1.99", "Ti115": "O119 1.80, O130 1.88, O105 1.89, O152 1.92, O141 2.06", "O119": "C117 1.42, Ti115 1.80", "O141": "C139 1.43, Zn91 2.01, Ti115 2.06"}, "bader_charges_e": {"Zn91": 1.31, "O105": -1.25, "Ti115": 2.3, "O119": -1.14, "O141": -1.21, "sum over the atoms from the gas": -0.14}, "gap_eV": {"r²SCAN+rVV10": 1.66, "HSE06-D3(BJ)": 2.97}, "dipole_e_Å": -0.08, "other_bonds_since_the_reactants": "Zn91–O141 and Zn94–O152 formed, and Zn91–O105, Zn91–O108, Zn94–O105 and Zn96–O108 parted"}, {"state": "the path's start", "is": "a minimum", "energy_eV": -2.63, "lengths_Å": {"H111–O119": 2.14, "Ti115–O105": 1.97, "O105–H111": 0.97, "Ti115–O82": 3.88, "Ti115–O119": 2.05}, "other_bonds_since_the_reactants": "Zn91–O119, Zn92–O108, Zn94–O152 and Zn98–O108 formed, and Zn91–O105, Zn91–O108, Zn94–O105 and Zn96–O108 parted"}, {"state": "the saddle", "is": "a saddle", "energy_eV": -2.14, "lengths_Å": {"H111–O119": 1.22, "Ti115–O105": 1.82, "O105–H111": 1.2, "Ti115–O82": 4.12, "Ti115–O119": 2.54}, "angles_deg": {"O105–H111–O119": 151, "Ti115–O119–H111": 57, "H111–O105–Ti115": 87, "O119–Ti115–O105": 63}, "imaginary_wavenumber_per_cm": 859, "stiff_vibrations_per_cm": [1346, 1378, 1570, 2905], "bonded_neighbours_Å": {"O82": "Zn91 1.96, Zn100 1.96, Zn70 2.02, Zn94 2.05", "O105": "H111 1.20, Ti115 1.82, Zn99 2.05", "H111": "O105 1.20, O119 1.22, Ti115 2.13", "Ti115": "O141 1.81, O130 1.82, O105 1.82, O152 1.88, H111 2.13", "O119": "H111 1.22, C117 1.43, Zn91 2.06"}, "bader_charges_e": {"O82": -1.27, "O105": -1.2, "H111": 0.61, "Ti115": 2.25, "O119": -1.22}, "gap_eV": {"r²SCAN+rVV10": 1.63, "HSE06-D3(BJ)": 2.95}, "dipole_e_Å": 0.31, "other_bonds_since_the_reactants": "Zn91–O119, Zn92–O108, Zn94–O152 and Zn98–O108 formed, and Zn91–O105, Zn91–O108, Zn94–O105 and Zn96–O108 parted"}, {"state": "the path's end", "is": "a minimum", "energy_eV": -2.35, "lengths_Å": {"H111–O119": 0.99, "Ti115–O105": 1.74, "O105–H111": 1.73, "Ti115–O82": 4.23, "Ti115–O119": 2.93}, "stiff_vibrations_per_cm": [1353, 1357, 2970, 3221], "bonded_neighbours_Å": {"O82": "Zn91 1.95, Zn100 1.96, Zn70 2.02, Zn94 2.06", "O105": "Ti115 1.74, Zn99 2.00", "H111": "O119 0.99", "Ti115": "O105 1.74, O141 1.82, O130 1.83, O152 1.90", "O119": "H111 0.99, C117 1.45, Zn91 2.10"}, "bader_charges_e": {"O82": -1.27, "O105": -1.15, "H111": 0.63, "Ti115": 2.23, "O119": -1.2}, "gap_eV": {"r²SCAN+rVV10": 1.62, "HSE06-D3(BJ)": 2.94}, "dipole_e_Å": 0.27, "other_bonds_since_the_reactants": "Zn91–O119, Zn92–O108, Zn94–O152 and Zn98–O108 formed, and Zn91–O105, Zn91–O108, Zn94–O105 and Zn96–O108 parted"}, {"state": "the surface after the step", "is": "a minimum", "lengths_Å": {"Ti115–O105": 1.7, "Ti115–O82": 4.33}, "bonded_neighbours_Å": {"O82": "Zn91 1.91, Zn100 1.97, Zn70 2.02, Zn94 2.09", "O105": "Ti115 1.70, Zn99 1.95", "Ti115": "O105 1.70, O130 1.82, O141 1.85, O152 1.92"}, "bader_charges_e": {"O82": -1.26, "O105": -1.11, "Ti115": 2.22}, "gap_eV": {"r²SCAN+rVV10": 1.59, "HSE06-D3(BJ)": 2.9}, "band_edges_from_the_vacuum_eV": {"r²SCAN+rVV10": {"highest_filled": -4.9, "lowest_empty": -3.31}, "HSE06-D3(BJ)": {"highest_filled": -5.73, "lowest_empty": -2.83}}, "dipole_e_Å": -0.07, "other_bonds_since_the_reactants": "Zn92–O108, Zn94–O152 and Zn98–O108 formed, and Zn91–O105, Zn91–O108, Zn94–O105 and Zn96–O108 parted"}, {"state": "the leaving gas", "is": "a molecule of C₃H₈O", "lengths_Å": {"H111–O119": 0.96}, "stiff_vibrations_per_cm": [1339, 1391, 2951, 3810], "bonded_neighbours_Å": {"H111": "O119 0.96", "O119": "H111 0.96, C117 1.43"}, "bader_charges_e": {"H111": 0.55, "O119": -1.11}, "homo_lumo_gap_eV": {"r²SCAN+rVV10": 6.3, "HSE06-D3(BJ)": 6.89}}]}, "structures": {"about": "Positions in Å of the reacting groups and the atoms that hold them, with the vacuum along +z. The slab is periodic in its plane, so two bonded atoms may be printed a cell apart. The minima and saddles are r²SCAN+rVV10's.", "the path's start": "Zn70 1.78 3.21 12.94; O82 1.76 3.23 14.95; Zn91 0.86 1.56 15.47; Zn94 0.83 4.96 15.53; Zn99 -2.01 3.13 15.30; Zn100 3.69 3.29 15.34; O105 -1.70 2.65 17.29; H111 -1.45 1.74 17.09; Ti115 -0.15 3.27 18.33; C116 -0.10 -0.25 18.97; C117 1.04 0.34 18.16; C118 2.30 0.56 18.99; O119 0.63 1.56 17.52; H120 -0.96 -0.44 18.32; H121 -0.40 0.42 19.77; H122 0.20 -1.21 19.41; H123 1.29 -0.37 17.36; H124 2.63 -0.39 19.42; H125 3.10 0.95 18.35; H126 2.11 1.27 19.79; C127 0.65 3.34 22.32; C128 -0.46 3.20 21.30; C129 -1.51 2.20 21.73; O130 0.10 2.80 20.06; H131 1.38 4.09 22.01; H132 1.17 2.38 22.45; H133 0.25 3.64 23.29; H134 -0.94 4.18 21.14; H135 -2.01 2.53 22.64; H136 -1.06 1.22 21.92; H137 -2.27 2.08 20.95; C138 -3.58 4.29 19.26; C139 -2.58 5.14 18.49; C140 -2.71 6.61 18.85; O141 -1.26 4.71 18.72; H142 -3.50 3.25 18.97; H143 -4.60 4.64 19.05; H144 -3.41 4.38 20.34; H145 -2.80 5.02 17.41; H146 -3.70 6.97 18.59; H147 -1.98 7.21 18.31; H148 -2.55 6.75 19.92; C149 3.16 4.02 19.12; C150 2.34 4.99 18.29; C151 1.83 6.15 19.13; O152 1.26 4.30 17.65; H153 4.07 4.51 19.49; H154 2.58 3.67 19.98; H155 3.44 3.15 18.53; H156 2.98 5.39 17.48; H157 1.30 6.87 18.52; H158 2.68 6.66 19.61; H159 1.17 5.79 19.92", "the saddle": "Zn70 1.78 3.21 12.93; O82 1.76 3.23 14.95; Zn91 0.87 1.54 15.39; Zn94 0.81 4.95 15.54; Zn99 -1.98 3.10 15.38; Zn100 3.69 3.30 15.32; O105 -1.51 2.75 17.34; H111 -0.70 1.86 17.32; Ti115 -0.37 3.63 18.45; C116 -0.37 -0.17 19.01; C117 0.79 0.28 18.14; C118 2.06 0.55 18.94; O119 0.45 1.46 17.41; H120 -1.26 -0.30 18.40; H121 -0.57 0.58 19.78; H122 -0.13 -1.11 19.51; H123 1.01 -0.52 17.41; H124 2.36 -0.33 19.51; H125 2.87 0.82 18.27; H126 1.88 1.37 19.63; C127 0.62 3.29 22.36; C128 -0.56 3.28 21.41; C129 -1.64 2.30 21.84; O130 -0.10 2.93 20.11; H131 1.37 4.03 22.05; H132 1.09 2.31 22.39; H133 0.29 3.55 23.37; H134 -1.00 4.29 21.35; H135 -2.06 2.60 22.80; H136 -1.22 1.30 21.95; H137 -2.44 2.27 21.11; C138 -3.74 4.53 19.26; C139 -2.74 5.41 18.53; C140 -2.92 6.88 18.84; O141 -1.42 5.04 18.89; H142 -3.59 3.49 19.00; H143 -4.76 4.82 18.98; H144 -3.63 4.66 20.34; H145 -2.87 5.25 17.45; H146 -3.92 7.21 18.53; H147 -2.19 7.48 18.29; H148 -2.79 7.06 19.91; C149 3.10 3.97 19.09; C150 2.31 4.99 18.29; C151 1.89 6.17 19.15; O152 1.17 4.36 17.68; H153 4.03 4.41 19.45; H154 2.51 3.63 19.95; H155 3.33 3.10 18.47; H156 2.94 5.36 17.47; H157 1.34 6.91 18.56; H158 2.77 6.65 19.58; H159 1.25 5.83 19.97", "the path's end": "Zn70 1.78 3.22 12.92; O82 1.77 3.21 14.94; Zn91 0.87 1.52 15.29; Zn94 0.81 4.93 15.57; Zn99 -1.97 3.12 15.43; Zn100 3.69 3.30 15.32; O105 -1.47 2.91 17.36; H111 -0.38 1.58 17.43; Ti115 -0.48 3.80 18.47; C116 -0.31 -0.28 18.95; C117 0.92 0.18 18.20; C118 2.06 0.61 19.10; O119 0.57 1.30 17.35; H120 -1.05 -0.67 18.25; H121 -0.74 0.56 19.51; H122 -0.06 -1.07 19.66; H123 1.27 -0.61 17.53; H124 2.37 -0.21 19.75; H125 2.92 0.92 18.50; H126 1.73 1.45 19.72; C127 0.59 3.08 22.31; C128 -0.61 3.15 21.38; C129 -1.67 2.12 21.76; O130 -0.18 2.92 20.05; H131 1.33 3.84 22.04; H132 1.07 2.10 22.24; H133 0.29 3.25 23.35; H134 -1.05 4.15 21.44; H135 -2.07 2.33 22.75; H136 -1.24 1.12 21.77; H137 -2.49 2.14 21.04; C138 -3.80 4.58 19.36; C139 -2.84 5.53 18.67; C140 -3.07 6.98 19.04; O141 -1.50 5.21 19.01; H142 -3.61 3.56 19.05; H143 -4.83 4.84 19.10; H144 -3.69 4.66 20.45; H145 -2.96 5.42 17.58; H146 -4.09 7.28 18.80; H147 -2.38 7.62 18.49; H148 -2.90 7.12 20.11; C149 3.05 4.00 19.06; C150 2.26 5.03 18.27; C151 1.83 6.19 19.16; O152 1.13 4.40 17.65; H153 3.98 4.44 19.44; H154 2.47 3.64 19.91; H155 3.30 3.15 18.42; H156 2.89 5.42 17.46; H157 1.28 6.93 18.58; H158 2.71 6.66 19.60; H159 1.19 5.83 19.97"}, "notes_on_the_results": {"doubts": ["Off the path, the search met a minimum at -2.87 eV in r²SCAN+rVV10, in which bonds have already changed (O105–H111 parted). So there may be an easier way, and no value counts from it.", "In the saddle the molecule comes within 2.3 Å of its periodic image, so the values are those of a crowded layer."]}, "run_times": ["search for the step's paths with the learned potential PET-MAD and D3(BJ), 2 runs (159 atoms): 9,712 to 12,209 s each on 16 vCPUs (AMD EPYC, Intel Xeon).", "first guesses at the step's saddles with the learned potential PET-MAD and D3(BJ), 2 runs (159 atoms): 826 to 939 s each on 16 vCPUs (AMD EPYC).", "searches for saddles and their ends with a learned potential, and not DFT, 6 runs (159 atoms): 34 to 526 s each on one shared H100.", "turning groups about their bonds, with no energies, 2 runs: 5 s each on 4 vCPUs (AMD EPYC).", "relaxations with a learned potential, and not DFT, 3 runs (147 to 159 atoms): 43 to 80 s each on one shared H100.", "checks of the proposed structures with the learned potential PET-MAD and D3(BJ), 3 runs (159 atoms): 85 to 617 s each on 8 vCPUs (AMD EPYC, Intel Xeon).", "r²SCAN+rVV10 relaxation in our DFT code, with the learned potential PET-MAD choosing the steps, 29 runs (114 to 159 atoms): 42 to 551 s each on 16 vCPUs (AMD EPYC, AMD EPYC 9755, Intel Xeon, Intel Xeon 6975P-C).", "r²SCAN+rVV10 single point in our DFT code, with a search for lower electronic states, 35 runs (114 to 159 atoms): 57 to 320 s each on 16 vCPUs (AMD EPYC, AMD EPYC 9755, Intel Xeon, Intel Xeon 6975P-C).", "r²SCAN+rVV10 relaxation of a molecule in our DFT code, with the learned potential PET-MAD choosing the steps (45 atoms): 53 s on 16 vCPUs (AMD EPYC).", "r²SCAN+rVV10 single point of a molecule in our DFT code, with a search for lower electronic states (45 atoms): 74 s on 16 vCPUs (AMD EPYC).", "r²SCAN+rVV10 search for saddles and their ends in our DFT code, with the learned potential PET-MAD choosing the steps, 3 runs (159 atoms): 540 to 13,098 s each on 16 vCPUs (AMD EPYC, AMD EPYC 9755, Intel Xeon).", "search for the lowest product with the learned potential PET-MAD and D3(BJ) (159 atoms): 1,240 s on 16 vCPUs (AMD EPYC).", "relaxations with the learned potential PET-MAD and D3(BJ) (147 atoms): 157 s on 16 vCPUs (Intel Xeon).", "r²SCAN+rVV10 relaxation of a molecule in our DFT code, with the learned potential PET-MAD choosing the steps, 5 runs (12 atoms): 21 to 78 s each on 8 vCPUs (AMD EPYC, AMD EPYC 9755, Intel Xeon).", "r²SCAN+rVV10 single point of a molecule in our DFT code, with a search for lower electronic states, 5 runs (12 atoms): 25 to 39 s each on 8 vCPUs (AMD EPYC, AMD EPYC 9755).", "rev-vdW-DF2 single point of a molecule in our DFT code, with a search for lower electronic states (45 atoms): 37 s on 16 vCPUs (AMD EPYC).", "RPBE single point of a molecule in our DFT code, with a search for lower electronic states (45 atoms): 30 s on 16 vCPUs (AMD EPYC).", "HSE06-D3(BJ) single point of a molecule in our DFT code, with a search for lower electronic states (45 atoms): 26 s on one H200.", "ωB97M-V single point of a molecule in our DFT code, with a search for lower electronic states (45 atoms): 27 s on one H200.", "rev-vdW-DF2 single point of a molecule in our DFT code, with a search for lower electronic states, 3 runs (12 atoms): 17 to 33 s each on 8 vCPUs (AMD EPYC, AMD EPYC 9755).", "RPBE single point of a molecule in our DFT code, with a search for lower electronic states, 3 runs (12 atoms): 9 to 16 s each on 8 vCPUs (AMD EPYC, AMD EPYC 9755).", "HSE06-D3(BJ) single point of a molecule in our DFT code, with a search for lower electronic states, 3 runs (12 atoms): 29 to 34 s each on 8 vCPUs (AMD EPYC, AMD EPYC 9755).", "ωB97M-V single point of a molecule in our DFT code, with a search for lower electronic states, 3 runs (12 atoms): 55 to 163 s each on 8 vCPUs (AMD EPYC, AMD EPYC 9755).", "rev-vdW-DF2 single point in our DFT code, with a search for lower electronic states, 5 runs (114 to 159 atoms): 45 to 88 s each on 16 vCPUs (AMD EPYC, AMD EPYC 9755).", "RPBE single point in our DFT code, with a search for lower electronic states, 5 runs (114 to 159 atoms): 37 to 60 s each on 16 vCPUs (AMD EPYC, AMD EPYC 9755, Intel Xeon).", "HSE06-D3(BJ) single point in our DFT code, with a search for lower electronic states, 4 runs (114 to 159 atoms): 15 to 30 s each on one H100.", "ωB97M-V single point in our DFT code, with a search for lower electronic states, 4 runs (114 to 159 atoms): 27 to 39 s each on one H100.", "r²SCAN+rVV10 force constants by finite differences in our DFT code, 15 runs (45 to 159 atoms): 291 to 1,665 s each on 16 vCPUs (AMD EPYC, AMD EPYC 9755, Intel Xeon, Intel Xeon 6975P-C).", "r²SCAN+rVV10 force constants by finite differences in our DFT code, 3 runs (12 atoms): 78 to 136 s each on 8 vCPUs (AMD EPYC, AMD EPYC 9755).", "HSE06-D3(BJ) single point in our DFT code, with a search for lower electronic states (114 atoms): 17 s on one H200.", "ωB97M-V single point in our DFT code, with a search for lower electronic states (114 atoms): 24 s on one H200.", "rev-vdW-DF2 single points on 4 structures in our DFT code, with a search for lower electronic states, 2 runs (159 atoms): 248 to 404 s each on 16 vCPUs (AMD EPYC 9755, Intel Xeon).", "RPBE single points on 4 structures in our DFT code, with a search for lower electronic states, 2 runs (159 atoms): 118 to 188 s each on 16 vCPUs (AMD EPYC, Intel Xeon 6975P-C).", "HSE06-D3(BJ) single points on 4 structures in our DFT code, with a search for lower electronic states, 2 runs (159 atoms): 54 to 58 s each on one H100.", "ωB97M-V single points on 4 structures in our DFT code, with a search for lower electronic states, 2 runs (159 atoms): 104 to 107 s each on one H100.", "search for paths from the adsorbed complex with the learned potential PET-MAD and D3(BJ) (159 atoms): 3,590 s on 8 vCPUs (AMD EPYC).", "r²SCAN+rVV10 search for a saddle in our DFT code, with the learned potential PET-MAD choosing the steps (159 atoms): 197 s on 16 vCPUs (AMD EPYC 9755)."]}